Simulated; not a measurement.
{"formula": "La(CO3)F", "space_group": "P-62m", "property": "surface energy and band edges", "of": {"face": "(3 0 -3 1)", "terminations": ["LaF (out of La3F3), with CO4 at 0.50 Å beneath it as cut", "La2F2 (out of La3F3), with CO4 at 0.51 Å beneath it as cut"]}, "method": {"name": "r²SCAN on a slab", "program": "dft"}, "notes": ["The cut shares one plane's atoms unevenly between the two sides, and a face that ends in a whole plane can have very different values.", "The cut breaks 15.5 La–O (2.56 to 2.92 Å), 5.2 La–F (2.37 to 2.44 Å) and 1.7 C–O (1.29 Å) bonds per nm², for the two new faces together.", "The slab's two sides differ, so its energy and stress are their means, and any pair of numbers is in the order of the terminations.", "The slab is bare and stoichiometric. A learned potential (PET-OMat) chose its cut.", "The remaining notes are on the crystal's structure and ground state.", "The gap in r²SCAN is typically 20 to 30% too narrow, by our tests."], "caution": "Some of these results are doubtful; see the notes after them.", "values": {"mean_surface_energy_J_per_m2": null, "ionisation_energy_eV": null, "electron_affinity_eV": null}, "structure": {"cell": {"a": 7.254, "c": 4.922}, "sites": [["La", "3f", 0.3271, 0, 0], ["C", "3g", 0.6015, 0, 0.5], ["O", "3g", 0.4231, 0, 0.5], ["O", "6i", 0.6853, 0, 0.2715], ["F", "1a", 0, 0, 0], ["F", "2c", "1/3", "2/3", 0]], "relaxed_in": "r²SCAN", "starting_structure": "a calculated one from the Materials Project", "slab": {"atoms": 162, "thickness_A": 17.3, "surface_cell": {"a": 7.25, "b": 16.45, "gamma": 77.3}}}, "ground_state": {"method": "r²SCAN", "program": "dft", "energy_above_hull_meV_per_atom": 0, "magnetic_order": "none"}, "notes_on_the_results": {"notes": ["As cut, the slab has an electric field inside, from a polar cut or from charge that passes between its sides, and it wasn't relaxed. Another termination of this face needn't have one. Such a field tilts a slab's levels, and makes its energy depend on its thickness. So its figures are unreliable, and none is given as a value."], "on_the_method": {"known_error": "None applies, since it gives no value."}}, "run_times": {"this_property": ["The learned potential PET-OMat, first guess at the structure, which DFT may not use (18 atoms): 11 s on 4 vCPUs (AMD EPYC).", "The learned potential PET-OMat, screening and relaxations of candidate slabs, 4 runs: from 3.3 min (at most 128 atoms, 1 face) to 15 min (at most 128 atoms, 11 faces) on 16 vCPUs (AMD EPYC), summing to 32 min.", "r²SCAN relaxation in a fixed cell, 2 runs (12 k-points, cell with vacuum): 39 s (54 atoms, 7 steps) and 44 s (36 atoms, 8 steps) on 16 vCPUs (AMD EPYC).", "r²SCAN single point, 5 runs: from 15 s (18 atoms, 60 k-points) to 52 s (36 atoms, 15 k-points, cell with vacuum) on 4 vCPUs (AMD EPYC), summing to 2.3 min.", "r²SCAN single point, 7 runs: from 25 s (54 atoms, 15 k-points, cell with vacuum) to 11 min (162 atoms, 6 k-points, cell with vacuum) on 16 vCPUs (AMD EPYC), summing to 31 min.", "r²SCAN single point, 2 runs (162 atoms, 32 k-points, cell with vacuum): 10 to 13 min each on 32 vCPUs (AMD EPYC).", "r²SCAN single point with band energies (54 atoms, 15 k-points, bands at 22 k-points, cell with vacuum): 42 s on 16 vCPUs (AMD EPYC).", "r²SCAN single point with band energies, 2 runs (18 atoms, bands at 1 k-point): 8 s (45 k-points) and 9 s (36 k-points) on 4 vCPUs (AMD EPYC).", "HSE06 single point with band energies (18 atoms, 36 k-points, bands at 2 k-points): 21 s on 16 vCPUs (AMD EPYC).", "HSE06 single point (36 atoms, 6 k-points, cell with vacuum): 4.8 min on 16 vCPUs (AMD EPYC).", "Together these used 32 vCPU-hours.", "These runs were for 4 cuts of its faces together."]}}